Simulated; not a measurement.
{"formula": "Cu5Zn2Ga2", "space_group": "C2/m", "property": "orbital make-up of the electronic states", "method": {"name": "r²SCAN, with Löwdin's projections of the states", "program": "our DFT code", "known_error": "In our tests on 61 crystals, our DFT code and VASP agreed within 0.05 eV on a centre and 1 point on a share nine times in ten, but another choice of orbitals often changes a share by 10 to 60% of itself, and typically moves a centre by 0.1 eV, or by 0.3 for an early metal's d and 0.7 for a metal's p."}, "notes": ["Our DFT code projects the states on free atoms' orbitals, made orthogonal by Löwdin's method, and our own script averages over energy, so counts and shares are approximate.", "A shell's centre is the mean energy of the middle 80% of its filled states, over all its element's atoms, and its marks are the means around their 10% and 90% points. Its count includes its share of the bonds, so a formally empty shell has one too.", "In our tests against measurement (in arXiv:1505.05245 and arXiv:2007.11150), r²SCAN put the d states of Zn and Cd 1.6 to 3.2 eV too high.", "Energies are from the Fermi level, and states are counted down to −12 eV, or −17 for Zn 3d, Ga 4s and Ga 4p. A shell may have gaps between its marks, so its centre is a mean and needn't be a level. Weight in a distant band can pull a mark far out, and the centre too.", "Densities of states are of both spins, and are converged to about 5%, except beside narrow peaks and in dips. Those at the Fermi level are averaged over about 0.1 eV, so beside a steep edge they take in its tail.", "The rest of the states lies in shells that aren't named, such as most elements' outer s, or in no orbital, as between the atoms. Most metals' empty p shells aren't projected on, so their neighbours' counts and shares take in part of that weight."], "structure": {"cell": {"a": 12.191, "b": 4.077, "c": 4.977, "beta": 106.59}, "sites": [["Cu", "2a", 0, 0, 0], ["Cu", "4i", 0.2068, 0, 0.2847], ["Cu", "4i", 0.3909, 0, 0.0691], ["Zn", "4i", 0.4129, 0, 0.5999], ["Ga", "4i", 0.172, 0, 0.7562]], "relaxed_in": "r²SCAN", "starting_structure": "a calculated one from the Alexandria database"}, "values": {"filled_shells": {"Cu 3d": {"electrons_per_atom": 9.8, "centre_eV": -3.48, "lower_mark_eV": -4.7, "upper_mark_eV": -2.3}, "Zn 3d": {"electrons_per_atom": 10.0, "centre_eV": -7.71, "lower_mark_eV": -8.0, "upper_mark_eV": -7.1}, "Ga 4s": {"electrons_per_atom": 1.4, "centre_eV": -6.98, "lower_mark_eV": -10.1, "upper_mark_eV": -1.6}, "Ga 4p": {"electrons_per_atom": 3.0, "centre_eV": -3.84, "lower_mark_eV": -8.0, "upper_mark_eV": -0.6}}, "states_at_the_fermi_level_per_eV_per_atom": 0.26, "mean_states_per_eV_per_atom_in_ranges_from_the_fermi_level": {"−1.5 to 0 eV": 0.32, "−0.3 to 0 eV": 0.27, "0 to 0.3 eV": 0.25, "0 to 1.5 eV": 0.2}, "shares_at_the_fermi_level_percent": {"Ga 4p": 36, "Cu 3d": 19, "Ga 4s": 6, "Zn 3d": 1, "the rest": 38}, "states_at_the_fermi_level_per_eV_per_atom_of_its_element": {"Cu 3d": 0.091, "Zn 3d": 0.009, "Ga 4s": 0.069, "Ga 4p": 0.43}}, "ground_state": {"method": "r²SCAN", "program": "our DFT code", "energy_above_hull_meV_per_atom": 46, "magnetic_order": "none"}, "notes_on_the_results": {"notes": ["Within 1.5 eV of the Fermi level the density of states, per eV and atom and averaged over about 0.1 eV, is highest (0.41) at the lower end of that range. Within 1.5 eV of the Fermi level it is lowest (0.16) at +1.30 eV."]}, "run_times": {"this_property": ["Our DFT code, r²SCAN single point with density of states (9 atoms, 648 k-points, 4,046-point k-mesh for the density of states): 66 s on 16 vCPUs (AMD EPYC)."]}}